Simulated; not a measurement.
{"formula": "Ni3Rh", "space_group": "C2/m", "property": "electric field gradients and quadrupole couplings", "method": {"name": "r²SCAN", "program": "our DFT code", "known_error": "In our tests on 74 crystals, none a known magnet or with a U, 83 quadrupole couplings lay typically 10% from the measured ones, but small ones can be far off, and in four salts with nearly degenerate d orbitals Fe's Mössbauer splittings were mostly 1.6 to 3 times too large."}, "notes": ["The gradients are for atoms at rest. Vzz is the tensor's principal value of largest size. A coupling is the size of eQVzz/h, for the isotope's tabulated quadrupole moment Q (Stone, IAEA, INDC(NDS)-0833, 2021). A site's number counts its element's sites in the structure's order.", "The gradients are those of the magnetic state, whose order, uneven filling of the orbitals or slight distortion can give a site a gradient or an asymmetry that the structure's symmetry forbids. Where it makes a site's atoms differ, the largest is given. An NQR line leaves out the hyperfine field of that order, which would split it.", "The remaining notes are on the crystal's structure and ground state.", "r²SCAN can give a metal moments that are too large, or that the real one lacks, and can choose the wrong order."], "caution": "Some of these results are doubtful; see the notes after them.", "structure": {"cell": {"a": 8.384, "b": 2.563, "c": 4.367, "beta": 100.49}, "sites": [["Ni", "2a", 0, 0, 0], ["Ni", "4i", 0.252, 0, 0.7569], ["Rh", "2d", 0, 0.5, 0.5]], "relaxed_in": "r²SCAN", "starting_structure": "a calculated one from the Alexandria database"}, "values": {"sites": {"Ni1": {"Vzz_1e21_V_per_m2": -1.36, "asymmetry": 0.57, "Vzz_axis": "at 34° to its shortest bond (to Ni)", "isotope": "61Ni", "quadrupole_coupling_size_MHz": 5.32, "highest_NQR_line_MHz": 2.8}, "Ni2": {"Vzz_1e21_V_per_m2": 0.45, "asymmetry": 0.7, "Vzz_axis": "at 43° to its shortest bond (to Ni)", "isotope": "61Ni", "quadrupole_coupling_size_MHz": 1.76, "highest_NQR_line_MHz": 0.948}, "Rh": {"Vzz_1e21_V_per_m2": -0.41, "asymmetry": 0.91}}}, "ground_state": {"method": "r²SCAN", "program": "our DFT code", "energy_above_hull_meV_per_atom": 17, "magnetic_order": "ferromagnetic"}, "notes_on_the_results": {"notes": ["By Löwdin's projections, Ni1's d orbitals hold 8.76 electrons, and dxy + dx²−y² − (dxz + dyz)/2 − dz² is −0.05, with z along the axis of Vzz; Ni2's d orbitals hold 8.75 electrons, and dxy + dx²−y² − (dxz + dyz)/2 − dz² is +0.01, with z along the axis of Vzz. These counts move charge from anions to cations, so they compare only between sites with like neighbours, and to about 0.03 electron. A positive imbalance makes Vzz more positive, but uneven p orbitals, which aren't counted, often outweigh it.", "The gradient at Ni1 and Ni2 is less sure than the known error says. In our repeats of gradients over 0.3 × 10²¹ V/m² that passed our other checks, our DFT code's and VASP's sizes differed by over a quarter at 17 of 48 sites of Ni and 12 of 44 of Ir, against 4% of all others.", "At Rh, a coarser mesh of k-points may change the gradient by up to a quarter, or by 0.04 × 10²¹ V/m² where it is small.", "Where the asymmetry is near 1, Vzz's sign and axis say little.", "The remaining notes are on the crystal's structure and ground state.", "Another structure of this formula, one built by analogy with a form of RhPt₃, in space group I4/mmm, lies 15 meV per atom below the crystal.", "The ground state leaves out spin–orbit coupling, which is strong on Rh, and can change or remove the moments, and with them the order and any gap."]}, "run_times": {"this_property": ["Our DFT code, r²SCAN single point with electric field gradients, 2 runs (4 atoms, spin-polarised): 82 s (8,192 k-points) and 4.5 min (21,296 k-points) on 16 vCPUs (Intel Xeon).", "Our DFT code, r²SCAN single point (4 atoms, 5,184 k-points, spin-polarised): 77 s on 16 vCPUs (Intel Xeon).", "Together these used 1.9 vCPU-hours."]}}